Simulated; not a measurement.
{"formula": "BaLu2O4", "space_group": "Pnma", "property": "thermal expansion", "method": {"name": "the quasi-harmonic approximation to first order (Grüneisen's relation), by finite displacements in r²SCAN", "program": "The DFT code for the forces and stresses, with our own scripts for the phonons and their sums", "known_error": "In our test of r²SCAN on 31 insulators without moments, mostly simple and all bonded in three dimensions, the mean coefficient near 300 K was typically 9% from the measured one, and nine in ten were within 20%, while the seven whose axes were compared, all uniaxial, were typically 1 × 10⁻⁶/K off along an axis and 4 at worst, which a crystal that expands more may exceed."}, "notes": ["The phonons are frozen waves at 2 special wavevectors, in supercells of up to 56 atoms, with the crystal pulled and pushed by up to 0.8%.", "The modes and the stiffness are kept as at 0 K, so above 300 K a real crystal's coefficient usually rises further than these do.", "The full quasi-harmonic approximation, which lets the crystal soften as it swells and here, as a simplification, takes each frequency as a straight line in the strain, tends to overshoot in insulators.", "The middle third of the modes may mix unlike ones, so its mean frequency may be that of none of them.", "The listed modes are at the volume of 0 K, and their Grüneisen parameters are for pressure from all sides. A single mode's is less sure than a group's, above all at a low frequency.", "Left out are defects, melting and other changes of phase, and any anharmonicity beyond the modes' shift with strain.", "A mean coefficient is over the directions, and at one temperature unless a range is named. The bulk moduli are Reuss's bound. Those at 0 and 300 K are the static lattice's at those temperatures' volumes, so they have only the softening that comes from swelling. The modes are grouped by frequency, and their Grüneisen parameters are weighted by heat capacity. Those, the thermal pressures and any compliances are at the volume of 0 K with zero-point motion, and the mean coefficient is the thermal pressure over three times the modulus there.", "Wavevectors q are in the reciprocal axes of the conventional cell.", "The remaining notes are on the crystal's structure and ground state.", "The gap in r²SCAN is typically 20 to 30% too narrow, by our tests."], "caution": "The crystal's structure or ground state is in some doubt; see the notes after the results.", "values": {"mean_linear_expansion_at_300_K_1e-6_per_K": 9.1, "expansion_by_axis_at_300_K_1e-6_per_K": {"a": 10.7, "b": 8.4, "c": 8.3}, "thermal_pressure_by_axis_at_300_K_MPa_per_K": {"a": 3.6, "b": 3.8, "c": 3.5}, "compliances_at_0_K_per_TPa": {"S11": 5.77, "S22": 4.26, "S33": 5.92, "S12": -0.84, "S13": -2.0, "S23": -1.35}, "mean_linear_expansion_by_temperature_1e-6_per_K": {"100 K": 4.8, "200 K": 7.9, "300 K": 9.1, "400 K": 9.7, "500 K": 10.0, "700 K": 10.3, "1000 K": 10.4, "1300 K": 10.5}, "mean_linear_expansion_from_300_to_1000_K_1e-6_per_K": 10.1, "fully_quasi_harmonic_expansion_at_300_K_1e-6_per_K": 9.5, "mean_gruneisen_parameter_at_300_K": 1.53, "mean_frequency_by_third_of_the_modes_cm-1": {"lowest": 100, "middle": 258, "highest": 444}, "gruneisen_parameter_by_third_of_the_modes": {"lowest": 1.6, "middle": 1.6, "highest": 1.3}, "part_of_mean_expansion_by_third_of_the_modes_1e-6_per_K": {"lowest": 3.8, "middle": 3.2, "highest": 2.1}, "thermal_pressure_at_300_K_MPa_per_K": 3.6, "zero_point_swelling_percent_of_volume": 0.57, "volume_at_300_K_Å3_per_atom": 14.99, "density_at_300_K_g_per_cm3": 8.72, "static_bulk_modulus_GPa": 135, "bulk_modulus_at_0_K_GPa": 132, "bulk_modulus_at_300_K_GPa": 129, "heat_capacity_at_constant_pressure_at_300_K_J_per_K_mol_atoms": 21.5, "specific_heat_at_300_K_J_per_g_K": 0.273, "calculated_wavevectors": [{"at": "q = (0, 0, 1/2)", "percent_of_zone": 50.0, "modes_as_cm-1_and_gruneisen_parameter": [[35, 1.5], [35, 1.5], [38, 0.9], [38, 0.9], [64, 2.5], [64, 2.5], [66, 1.4], [66, 1.4], [72, 2.5], [72, 2.5], [75, 2.4], [75, 2.4], [79, 1.4], [79, 1.4], [82, 1.5], [82, 1.5], [83, 1.4], [83, 1.4], [93, 0.7], [93, 0.7], [94, 1.4], [94, 1.4], [117, 1.6], [117, 1.6], [132, 2.0], [132, 2.0], [143, 2.1], [143, 2.1], [157, 1.6], [157, 1.6], [165, 1.6], [165, 1.6], [176, 1.54], [176, 1.54], [183, 1.48], [183, 1.48], [224, 1.49], [224, 1.49], [252, 1.14], [252, 1.14], [258, 2.75], [258, 2.75], [262, 1.02], [262, 1.02], [277, 2.35], [277, 2.35], [288, 1.55], [288, 1.55], [297, 2.36], [297, 2.36], [316, 1.88], [316, 1.88], [331, 1.71], [331, 1.71], [334, 1.89], [334, 1.89], [348, 1.8], [348, 1.8], [357, 1.32], [357, 1.32], [372, 1.58], [372, 1.58], [385, 1.49], [385, 1.49], [388, 1.08], [388, 1.08], [390, 1.41], [390, 1.41], [419, 1.5], [419, 1.5], [441, 1.04], [441, 1.04], [467, 0.96], [467, 0.96], [493, 1.07], [493, 1.07], [541, 0.99], [541, 0.99], [547, 1.08], [547, 1.08], [569, 1.22], [569, 1.22], [577, 1.2], [577, 1.2]]}, {"at": "q = (0, 1/2, 1/2)", "percent_of_zone": 50.0, "modes_as_cm-1_and_gruneisen_parameter": [[74, 3.3], [74, 3.3], [79, 2.9], [79, 2.9], [86, 2.4], [86, 2.4], [88, 2.4], [88, 2.4], [111, 0.7], [111, 0.7], [115, 0.8], [115, 0.8], [116, 1.2], [116, 1.2], [118, 0.9], [118, 0.9], [123, 1.1], [123, 1.1], [130, 1.2], [130, 1.2], [132, 1.4], [132, 1.4], [139, 1.3], [139, 1.3], [157, 1.2], [157, 1.2], [168, 1.2], [168, 1.2], [184, 1.18], [184, 1.18], [188, 1.33], [188, 1.33], [195, 1.25], [195, 1.25], [198, 1.22], [198, 1.22], [226, 1.81], [226, 1.81], [246, 1.15], [246, 1.15], [249, 1.35], [249, 1.35], [250, 1.4], [250, 1.4], [306, 1.7], [306, 1.7], [311, 1.57], [311, 1.57], [320, 1.47], [320, 1.47], [335, 1.53], [335, 1.53], [338, 1.57], [338, 1.57], [349, 1.32], [349, 1.32], [369, 1.38], [369, 1.38], [375, 1.49], [375, 1.49], [387, 1.46], [387, 1.46], [394, 1.76], [394, 1.76], [404, 1.42], [404, 1.42], [413, 1.5], [413, 1.5], [413, 1.37], [413, 1.37], [427, 1.49], [427, 1.49], [434, 1.46], [434, 1.46], [440, 1.39], [440, 1.39], [515, 0.99], [515, 0.99], [517, 1.06], [517, 1.06], [525, 1.05], [525, 1.05], [536, 1.05], [536, 1.05]]}]}, "structure": {"cell": {"a": 10.299, "b": 3.379, "c": 11.93}, "sites": [["Ba", "4c", 0.2463, 0.25, 0.1499], ["Lu", "4c", 0.0724, 0.25, 0.3897], ["Lu", "4c", 0.0782, 0.25, 0.8921], ["O", "4c", 0.07, 0.25, 0.5738], ["O", "4c", 0.2908, 0.25, 0.8461], ["O", "4c", 0.3866, 0.25, 0.5179], ["O", "4c", 0.4804, 0.25, 0.2825]], "relaxed_in": "r²SCAN", "starting_structure": "a calculated one from the Materials Project"}, "ground_state": {"method": "r²SCAN", "program": "dft", "energy_above_hull_meV_per_atom": 0, "magnetic_order": "none"}, "notes_on_the_results": {"notes": ["As a check, a set that samples the zone more coarsely (one special wavevector, in a supercell of 56 atoms) gives a mean coefficient of 8.7 × 10⁻⁶/K and a mean Grüneisen parameter of 1.47, both at 300 K. Along an axis the two sets' coefficients differ by up to 1.0 × 10⁻⁶/K. Both sets were chosen by the learned potentials PET-MAD and PET-OMat, which give 10.6 and 10.8 × 10⁻⁶/K for the mean coefficient at 300 K, on structures that the potentials relaxed and DFT didn't.", "In the coarser set of wavevectors, the Grüneisen parameters of the groups of modes differ by up to 0.17, and their mean frequencies by up to 17%.", "No mode at these wavevectors has a negative Grüneisen parameter.", "In DFT the crystal has no imaginary mode at the wavevectors that were calculated for these numbers, near the volume that zero-point motion gives it. It is stable throughout the zone in the learned potentials PET-MAD and PET-OMat, on structures that the potentials relaxed and DFT didn't.", "A separate calculation of its harmonic spectrum, by frozen waves, found no imaginary mode at its own wavevectors.", "The remaining notes are on the crystal's structure and ground state.", "Learned potentials relaxed some other structures of this formula and put them higher, and DFT didn't calculate them, so one may still be lower."]}, "run_times": {"this_property": ["The learned potential PET-MAD, relaxation, and quasi-harmonic phonons in supercells (28-atom unit cell): 13 min on 4 vCPUs (AMD EPYC).", "The learned potential PET-OMat, relaxation, and quasi-harmonic phonons in supercells (28-atom unit cell): 10 min on 4 vCPUs (AMD EPYC).", "r²SCAN single point, 260 runs: from 9 s (28 atoms, 81 k-points) to 2.2 min (56 atoms, 16 k-points) on 16 vCPUs, summing to 3.2 h.", "Together these used 53 vCPU-hours."]}}